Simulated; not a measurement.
{"formula": "C20H28Cu3N4O16", "space_group": "P-1", "property": "orbital make-up of the electronic states", "method": {"name": "r²SCAN+rVV10, with Löwdin's projections of the states", "program": "our DFT code", "known_error": "In our tests on 61 crystals, our DFT code and VASP agreed within 0.05 eV on a centre and 1 point on a share nine times in ten, but another choice of orbitals often changes a share by 10 to 60% of itself, and typically moves a centre by 0.1 eV, or by 0.3 for an early metal's d and 0.7 for a metal's p."}, "notes": ["Our DFT code projects the states on free atoms' orbitals, made orthogonal by Löwdin's method, and our own script averages over energy, so counts and shares are approximate.", "A shell's centre is the mean energy of the middle 80% of its filled states, over all its element's atoms, and its marks are the means around their 10% and 90% points. Its count includes its share of the bonds, so a formally empty shell has one too.", "Energies are from the valence-band top, and states are counted down to −12 eV. A shell may have gaps between its marks, so its centre is a mean and needn't be a level. Weight in a distant band can pull a mark far out, and the centre too.", "The shares of the highest filled and the lowest empty state are means over any states that are degenerate with them. Those within 0.3 eV can differ, since a flatter band nearby can outweigh that state.", "The rest of the states lies in shells that aren't named, such as most elements' outer s, or in no orbital, as between the atoms. Most metals' empty p shells aren't projected on, so their neighbours' counts and shares take in part of that weight.", "The remaining notes are on the crystal's structure and ground state.", "r²SCAN binds monovalent Cu in oxides too weakly against divalent Cu and the metal, by about 0.1 eV for each Cu atom in our test against measurement. So it makes Cu₂O unstable against CuO and Cu, though the real one is stable.", "Without a U, the gap in r²SCAN+rVV10 of a compound with moments on an open d shell can be several times too narrow.", "r²SCAN+rVV10 can choose the wrong magnetic order, or give one to a crystal that really has none."], "caution": "Some of these results are doubtful; see the notes after them.", "values": {"filled_shells": {"N 2p": {"electrons_per_atom": 3.7, "centre_eV": -5.82, "lower_mark_eV": -9.4, "upper_mark_eV": -2.4}, "H 1s": {"electrons_per_atom": 0.5, "centre_eV": -6.65, "lower_mark_eV": -9.8, "upper_mark_eV": -3.8}, "Cu 3d": {"electrons_per_atom": 9.3, "centre_eV": -2.24, "lower_mark_eV": -4.7, "upper_mark_eV": -0.7}, "C 2p": {"electrons_per_atom": 2.5, "centre_eV": -6.01, "lower_mark_eV": -10.1, "upper_mark_eV": -2.5}, "O 2p": {"electrons_per_atom": 4.8, "centre_eV": -4.73, "lower_mark_eV": -8.6, "upper_mark_eV": -1.9}}, "shares_within_0.3_eV_of_the_valence_band_top_percent": {"Cu 3d": 57, "O 2p": 36, "N 2p": 3, "C 2p": 1, "the rest": 4}, "shares_within_0.3_eV_of_the_conduction_band_bottom_percent": {"Cu 3d": 62, "O 2p": 19, "N 2p": 11, "C 2p": 2, "H 1s": 1, "the rest": 6}, "shares_of_the_highest_filled_state_percent": {"Cu 3d": 53, "O 2p": 40, "N 2p": 2, "the rest": 4}, "shares_of_the_lowest_empty_state_percent": {"Cu 3d": 61, "N 2p": 16, "O 2p": 12, "C 2p": 2, "H 1s": 1, "the rest": 8}, "other_spins_edge_below_the_valence_band_top_eV": 0.34, "other_spins_edge_above_the_conduction_band_bottom_eV": 0.01, "top_and_bottom_have_opposite_spins": false}, "structure": {"cell": {"a": 7.559, "b": 8.784, "c": 10.204, "alpha": 98.8, "beta": 90.23, "gamma": 100.88}, "sites": [["N", "2i", 0.0003, 0.5928, 0.314], ["N", "2i", 0.3706, 0.7645, 0.3137], ["H", "2i", 0.0278, 0.1874, 0.7319], ["H", "2i", 0.0627, 0.452, 0.7764], ["H", "2i", 0.0695, 0.4757, 0.6237], ["H", "2i", 0.1003, 0.9536, 0.5026], ["H", "2i", 0.1501, 0.2441, 0.5939], ["H", "2i", 0.1536, 0.7737, 0.5251], ["H", "2i", 0.265, 0.0373, 0.8136], ["H", "2i", 0.2802, 0.5375, 0.9549], ["H", "2i", 0.2848, 0.7941, 0.966], ["H", "2i", 0.3192, 0.1339, 0.4172], ["H", "2i", 0.3752, 0.9336, 0.0724], ["H", "2i", 0.3685, 0.5785, 0.8216], ["H", "2i", 0.3947, 0.8103, 0.7041], ["H", "2i", 0.4276, 0.3074, 0.8021], ["Cu", "1a", 0, 0, 0], ["Cu", "2i", 0.2484, 0.5449, 0.3152], ["C", "2i", 0.0225, 0.2438, 0.6443], ["C", "2i", 0.1034, 0.2328, 0.2053], ["C", "2i", 0.1328, 0.8456, 0.45], ["C", "2i", 0.1667, 0.3012, 0.0783], ["C", "2i", 0.3011, 0.8849, 0.3764], ["C", "2i", 0.3873, 0.0554, 0.7598], ["C", "2i", 0.3817, 0.0396, 0.3693], ["C", "2i", 0.444, 0.524, 0.5612], ["C", "2i", 0.4607, 0.9299, 0.6989], ["C", "2i", 0.4771, 0.2062, 0.753], ["O", "2i", 0.0295, 0.0899, 0.1887], ["O", "2i", 0.1312, 0.2071, 0.9708], ["O", "2i", 0.1292, 0.3199, 0.3155], ["O", "2i", 0.2465, 0.4405, 0.0908], ["O", "2i", 0.2764, 0.6015, 0.8842], ["O", "2i", 0.2764, 0.9007, 0.0081], ["O", "2i", 0.2971, 0.5613, 0.5405], ["O", "2i", 0.4883, 0.4777, 0.3253]], "relaxed_in": "r²SCAN+rVV10", "starting_structure": "a measured one from the Crystallography Open Database"}, "ground_state": {"method": "r²SCAN+rVV10", "program": "our DFT code", "energy_above_hull_meV_per_atom": 167, "magnetic_order": "ferrimagnetic", "kind_of_order_is_decided_in_this_method": false}, "notes_on_the_results": {"notes": ["What a shell has below the lowest energy that is counted, as in the 2s bands of N, O and F, is left out, so its count can be short. That limit may run through a band here, so the marks and centres of C 2p may depend on it.", "The remaining notes are on the crystal's structure and ground state.", "The magnetic order is undecided, since the lowest states are too close to rank with confidence."]}, "run_times": {"this_property": ["Our DFT code, r²SCAN+rVV10 single point with density of states (71 atoms, 36 k-points, 336-point k-mesh for the density of states, spin-polarised): 8.3 min on 16 vCPUs (AMD EPYC)."]}}